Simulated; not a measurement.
{"formula": "RbLaNb2O7", "space_group": "Imma", "property": "Seebeck coefficient against doping and temperature", "of": {"carriers": "electrons"}, "method": {"name": "Boltzmann equation at a constant relaxation time, on HSE06's bands with spin–orbit coupling, as our own script fitted them to its levels and r²SCAN's", "program": "The DFT code and BoltzTraP2 26.3.1", "known_error": "In our only tests with gaps over 1 eV in r²SCAN, on three oxides and TiCoSb, whose gaps reach 2.2 eV, it fell short of all 14 measured coefficients, typically by a third. Our checks add no k-points between the lines that a note describes, so a value can occasionally be off by several times what they show, above all where many bands cross near an edge, as in a supercell."}, "notes": ["Each mass is that of one parabolic band with as many electrons and the same conductivity or Seebeck coefficient.", "While one sign of carrier conducts, the coefficient depends on how the relaxation time changes with energy, and not on its length. The second set of values has scattering in proportion to the density of states, which in doped crystals missed measurements by more, nearly always falling short, and sometimes had the wrong sign.", "The highest power factor is sought among the dopings of 10¹⁷ to 10²¹ per cm³ that give the coefficient the carriers' own sign, and leave the Fermi level within 0.5 eV of the gap.", "Doping only moves the Fermi level in the static crystal's bands, which is crude at 10²¹ per cm³. Phonon drag and polarons are left out, and whether the crystal can be so doped or so heated isn't calculated.", "The remaining notes are on the crystal's structure and ground state.", "The gap in r²SCAN is typically 20 to 30% too narrow, by our tests."], "caution": "Some of these results are doubtful; see the notes after them.", "structure": {"cell": {"a": 5.481, "b": 22.207, "c": 5.519}, "sites": [["Rb", "4a", 0, 0, 0], ["La", "4e", 0, 0.25, 0.013], ["Nb", "8h", 0, 0.1468, 0.5045], ["O", "4e", 0, 0.25, 0.4395], ["O", "8g", 0.25, 0.1559, 0.25], ["O", "8g", 0.25, 0.6748, 0.25], ["O", "8h", 0, 0.068, 0.5495]], "relaxed_in": "r²SCAN", "starting_structure": "a calculated one from the Materials Project"}, "values": {"net_doping_per_cm3": [1e+18, 1e+19, 1e+20, 1e+21], "seebeck_coefficient_microvolt_per_K": {"300 K": [-543, -345, -150, -22], "600 K": [-604, -406, -209, -43], "900 K": [-640, -442, -244, -64]}, "seebeck_coefficient_with_scattering_by_density_of_states_microvolt_per_K": {"300 K": [-533, -336, -145, -18], "600 K": [-598, -400, -203, -36], "900 K": [-632, -434, -236, -54]}, "seebeck_coefficient_by_axis_microvolt_per_K": {"a": {"300 K": [-543, -345, -150, -22], "600 K": [-604, -406, -209, -43], "900 K": [-640, -442, -244, -64]}, "b": {"300 K": [null, null, null, null], "600 K": [null, null, null, null], "900 K": [null, null, null, null]}, "c": {"300 K": [-542, -344, -150, -22], "600 K": [-604, -406, -209, -43], "900 K": [-640, -442, -244, -64]}}, "conductivity_over_relaxation_time_1e18_per_ohm_m_s": {"300 K": [0.047, 0.47, 4.7, 41], "600 K": [0.046, 0.46, 4.5, 40], "900 K": [0.044, 0.44, 4.4, 40]}, "conductivity_over_relaxation_time_by_axis_1e18_per_ohm_m_s": {"a": {"300 K": [0.075, 0.75, 7.4, 65], "600 K": [0.073, 0.73, 7.2, 64], "900 K": [0.071, 0.71, 7.0, 63]}, "b": {"300 K": [null, null, null, null], "600 K": [null, null, null, null], "900 K": [null, null, null, null]}, "c": {"300 K": [0.067, 0.67, 6.6, 58], "600 K": [0.065, 0.65, 6.4, 57], "900 K": [0.063, 0.63, 6.2, 56]}}, "fermi_level_above_the_conduction_band_bottom_eV": {"300 K": [-0.11, -0.04, 0.03, 0.32], "600 K": [-0.25, -0.13, 0.0, 0.32], "900 K": [-0.42, -0.24, -0.04, 0.31]}, "conductivity_mass_in_electron_masses": {"300 K": [0.6, 0.6, 0.61, 0.69], "600 K": [0.62, 0.62, 0.62, 0.7], "900 K": [0.63, 0.63, 0.64, 0.71]}, "seebeck_mass_in_electron_masses": {"300 K": [1.5, 1.5, 1.3, 0.72], "600 K": [1.2, 1.2, 1.1, 0.73], "900 K": [1.0, 1.0, 1.0, 0.73]}, "highest_power_factor_over_relaxation_time_1e10_W_per_m_K2_s": {"300 K": 11, "600 K": 21, "900 K": 30}, "doping_at_that_power_factor_per_cm3": {"300 K": 8e+19, "600 K": 2e+20, "900 K": 2e+20}, "seebeck_coefficient_at_that_power_factor_microvolt_per_K": {"300 K": -166, "600 K": -170, "900 K": -169}, "gap_of_these_bands_eV": 3.43}, "ground_state": {"method": "r²SCAN", "program": "dft", "energy_above_hull_meV_per_atom": 11, "magnetic_order": "none"}, "notes_on_the_results": {"notes": ["The bands are r²SCAN's, corrected by a fit to HSE06's own levels at 34 k-points. Near the edges the fit misses a point that is left out of it by about 5 meV, on average.", "The bands have a gap of 3.43 eV, against a gap of 2.43 eV in r²SCAN with spin–orbit coupling. HSE06 places f bands only roughly, so these results would be unreliable if the narrow f bands of La lay near a band edge, which this calculation doesn't tell.", "Within 0.3 eV of their bottom, the conduction bands have minima at the zone-boundary point k = (0, 1, 0) (one valley) and at Γ (one valley, 0.01 eV higher). Here k is in the reciprocal axes of the conventional cell. Valleys with a barrier of under 15 meV between them count as one. Where two bands cross, the interpolation can make the crossing look like a valley.", "The sums count the calculated bands' states within 1.2 eV of the band edges, with BoltzTraP2's limit on the Fermi function's argument (fd._FD_XMAX) set to 60. For the second set, our script finds the mean squared velocity at each energy in bins of 0.005 meV, on up to eight randomly shifted k-meshes.", "BoltzTraP2 interpolated the bands from 272 k-points that symmetry leaves distinct, and misses further points near the edges by about 2 meV. The crystal's lattice planes lie up to 11.1 Å apart, so each k-point near a band edge was put on a line of 12 across the zone, at right angles to those planes. As a check, the sums were repeated with lines of half as many, and with a Fourier series that is smoother from one line to the next, each time with other random shifts. That changes the given tables of Seebeck coefficients and conductivities by 4% or less, with a coefficient's size taken as at least 86 μV/K and at most 500. Any that it changes by over 5%, or doesn't give, is null, as is an axis's coefficient wherever its conductivity is. So is any mass or power factor that rests on one, or itself changes by over 10%, or whose best doping isn't settled. The values along an axis are null wherever it conducts under 2% as well as the best, since the fit's errors of a few meV can exceed the bands' own dispersion along it.", "The values without an axis are for grains of all orientations side by side. It can conduct under 5% as well along b as it does at best, so the coefficient there is of little use."]}, "run_times": {"this_property": ["r²SCAN+SOC single point with band energies, 5 runs (22 atoms, 25 k-points): from 15 s (bands at 4 k-points) to 75 s (bands at 60 k-points) on 16 vCPUs (Intel Xeon), summing to 3.5 min.", "Gaussian-process model of a hybrid's correction to the bands, 3 runs: 1 to 2 s each on 4 vCPUs (AMD EPYC), summing to 5 s.", "HSE06+SOC single point with band energies, 2 runs (22 atoms, 9 k-points, light settings): 2.4 min (bands at 18 k-points) and 4.6 min (bands at 12 k-points) on 16 vCPUs (Intel Xeon).", "r²SCAN+SOC single point with band energies, 2 runs (22 atoms, 25 k-points): 46 s (bands at 68 k-points) and 2.1 min (bands at 67 k-points) on 16 vCPUs (Intel Xeon).", "BoltzTraP2, band interpolation and Boltzmann transport, 3 runs (22 atoms, 17 bands): from 15 s (272 irreducible k-points) to 16 s (191 irreducible k-points) on 4 vCPUs (Intel Xeon), summing to 46 s.", "BoltzTraP2, band interpolation and search for valleys (22 atoms, 17 bands, 143 irreducible k-points): 3 s on 4 vCPUs (Intel Xeon).", "Together these used 3.6 vCPU-hours."]}}